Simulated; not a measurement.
{"formula": "Pb2ZnNpO8", "space_group": "Cmmm", "property": "effective masses", "method": {"name": "r²SCAN without spin–orbit coupling or phonons, as the bare bands' conductivity masses, averaged over each edge's carriers at 300 K", "program": "The DFT code and BoltzTraP2 26.3.1"}, "notes": ["A carrier's mass is the harmonic mean over directions.", "The distance to the next band is the least at one k-point, among the states within 0.1 eV of the edge.", "The masses are averaged over magnetic domains.", "The moments are held in their order, which a real crystal may have lost at 300 K. Another order, even of nearly the same energy, can halve or double a heavy mass.", "Values are capped at 50 mₑ. A heavier mass is only rough, and the interpolation's noise can make it far too light.", "In reality an actinide's 5f bands are much changed by spin–orbit coupling and by correlation, which are left out, so the figures for any edge that is made of them are only a rough guide.", "The remaining notes are on the crystal's structure and ground state.", "A partly filled 5f shell has several states in r²SCAN, and a calculation can end in one that is up to 0.1 eV per atom above the lowest, with another gap and another ranking of the magnetic orders.", "The ground state's moments on neptunium are the spins alone, without the orbital moments that spin–orbit coupling brings. The real moments on neptunium, and their order, may be quite different, or they may vanish.", "r²SCAN puts the filled 5f levels of neptunium too high and the empty ones too low, so the real gap may be much wider than r²SCAN's, as it was by 1.5 to 2 eV in our tests of three dioxides.", "With spin–orbit coupling a gap in r²SCAN is usually too narrow, so it needn't be nearer the real one than the gap without.", "r²SCAN can choose the wrong magnetic order, or give one to a crystal that really has none."], "caution": "Some of these results are doubtful; see the notes after them.", "structure": {"cell": {"a": 7.033, "b": 7.094, "c": 6.509}, "sites": [["Pb", "4k", 0, 0, 0.2416], ["Zn", "2b", 0.5, 0, 0], ["Np", "2c", 0.5, 0, 0.5], ["O", "4g", 0.2052, 0, 0], ["O", "4h", 0.1936, 0, 0.5], ["O", "8n", 0, 0.3136, 0.2651]], "relaxed_in": "r²SCAN", "starting_structure": "a calculated one from the Alexandria database"}, "values": {"electron_mass_mₑ": 1.7, "electron_masses_by_direction_mₑ": {"along c": 0.99, "along a": 2.5, "along b": 2.8}, "electron_density_of_states_mass_mₑ": 2.4, "effective_density_of_conduction_states_at_300_K_per_cm3": 9.2e+19, "distance_to_the_next_conduction_band_of_its_spin_eV": 0.01, "hole_mass_mₑ": "over 50", "hole_masses_by_direction_mₑ": {"along a": "over 50", "along b": "over 50", "along c": "over 50"}, "hole_density_of_states_mass_mₑ": 26, "effective_density_of_valence_states_at_300_K_per_cm3": 3.3e+21, "distance_to_the_next_valence_band_of_its_spin_eV": 0.28}, "ground_state": {"method": "r²SCAN", "program": "dft", "energy_above_hull_meV_per_atom": 61, "magnetic_order": "antiferromagnetic"}, "notes_on_the_results": {"notes": ["Holes: 170 mₑ along a, 180 along b and 700 along c, with a harmonic mean of 240. Their density-of-states mass, with all bands and valleys, is 26.0 mₑ. At the edge's own wavevector, the next band of its spin lies 0.28 eV lower. Among the states within 0.1 eV of the edge, that vertical distance is no smaller.", "HSE06 puts a band edge in another valley, so the masses may differ from these.", "The gap of these bands, 1.34 eV, is well under HSE06's, 2.70, so their edges may be other states than the real ones, or have other shapes.", "The magnetic cell is twice as large as the crystal's primitive cell. That folds the bands, so the next band can be the same one, brought from another wavevector."], "on_the_method": {"known_error": "We have no test on magnets or on bands as narrow as its holes', whose masses depend strongly on the functional, and whose real carriers often hop as small polarons."}}, "run_times": {"this_property": ["r²SCAN single point with band energies, 5 runs (24 atoms, 128 k-points, spin-polarised): from 2.1 min (bands at 57 k-points) to 4.0 min (bands at 320 k-points) on 16 vCPUs (Intel Xeon), summing to 15 min.", "BoltzTraP2, band interpolation and Boltzmann transport (24 atoms, 12 bands, 569 irreducible k-points): 8 s on 4 vCPUs (AMD EPYC).", "Together these used 4.0 vCPU-hours."]}}